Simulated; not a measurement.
{"material": "amorphous Y₀.₇Sm₀.₃O₁.₅ on GaAs", "family": "amorphous insulators on silicon, germanium and other cubic channels", "design": {"channel": "GaAs", "host": "Y", "guest": "Sm", "share": 0.3, "nitrogen": 0}, "what": "one periodic stack of amorphous Y₀.₇Sm₀.₃O₁.₅ and GaAs(001), with two interfaces", "formula": "Ga48Sm15Y35As40O87", "method": "A stack is periodic, with two abrupt interfaces on GaAs(001), and has no native oxide, interlayer, hydrogen or fixed charge. Both of the channel's faces end in Ga. The insulator has just enough extra anions to take the electrons of the faces' cut bonds. The insulator was melted and quenched between the faces by the learned potential PET-MAD, with every mass set to 25 u, under restraints that keep the channel whole, its back bonds free of anions, the anions apart and the film unpolarised. Then r²SCAN relaxed it for up to about eight steps at one k-point, with the channel's inner planes held, and lined up the two sides by the potentials at their atoms. The insulator's edges are medians over 6 cells of the glass alone, which PET-MAD quenched and r²SCAN relaxed. They are from PBE0 with 1/ε∞ of exact exchange, in one snapshot of PET-MAD's zero-point and 300 K vibrations. The channel's edges are HSE06's at r²SCAN's lattice, with the valence edge raised as spin–orbit coupling raises r²SCAN's. The code is our DFT code, but for the channel's lattice and spin–orbit shift and the glass's ε∞, which are VASP's.", "check_against_measurements": {"summary": "This method failed its check, against internal photoemission from one group on 12 channels and photoemission from seven groups on silicon. Between channels, a change in the insulator's conduction edge over the channel's valence edge was 0.68 eV off (root mean square), where 0.5 was allowed and predicting no change gives 0.70. A change of insulator was 0.69 eV off for electrons, against 0.64, and 0.87 for holes, against 0.92. Without silica, both were about twice as far off as predicting no change. Against internal photoemission, the conduction edges of insulators other than silica lay 0.5 eV too low on silicon, on average, and 0.5 eV too high on germanium. Barriers for holes were 0.7 eV too high on average, and Al₂O₃'s and HfO₂'s on silicon 0.9 to 2.3 eV too high. Nine of the alloy channels weren't compared, SiGe among them. The channel's gap, which the barrier for electrons subtracts, is unchecked, as are the density, the permittivity and the bonds.", "properties": {}}, "known_limit": "Where our DFT code holds a lanthanide's 4f shell in the core, it uses pslibrary's PAW files with an added f projector. That projector was set by agreement with VASP, so a repeat in VASP isn't wholly independent.", "caveats": ["The potential feels no long-range field, and it sets where the ions near the interface end up, and so the interface's dipole. Melting eight pairs again in r²SCAN moved their mean barriers by up to 0.7 eV, and the standard errors leave that out.", "A stack has a gap if r²SCAN gives it over 0.3 eV at its one k-point. The others are averaged in, and the mean is unsound if they are the majority.", "The learned potential treated Sm as Y. DFT has Sm with its 4f shell in the core, so the edges leave out any 4f levels.", "By our own rule, a cell is partly crystallised if its cations' strongest Bragg peak is over half a perfect crystal's. Glassy ones have 0.15 to 0.4 of it, and some lie between.", "The hybrid's gaps of these glasses can miss those of real films by about 2 eV either way. Silica's is 9.9 eV against a measured 8.9 (Afanas'ev and Stesmans, 2000)."], "this_stack": {"electron_barrier_ev": 1.649, "hole_barrier_ev": 2.695, "r2scan_gap_at_one_k_point_ev": 1.888}, "mean_of_all_stacks": {"electron_barrier_ev": 1.853, "hole_barrier_ev": 2.492, "percent_with_a_gap": 100.0}, "partly_crystallised": false, "strongest_bragg_peak_of_the_cations": 0.256, "mean_atom_of_the_channel_faces": {"bonds_to_insulator_anions": 2.0, "bonds_to_insulator_cations": 0.0, "bonds_along_the_face": 0.0, "share_with_under_four_bonds": 0.0}, "largest_force_left_ev_angstrom": 0.114, "quench_ps": 13.8, "structure_from_learned_potential": {"lattice_angstrom": [[11.336, 0.0, 0.0], [0.0, 11.336, 0.0], [0.0, 0.0, 32.986]], "sites_fractional": [["Ga", 0.9794, 0.0328, 0.4404], ["Ga", 0.2223, 0.2229, 0.432], ["Ga", 0.9902, 0.464, 0.4233], ["Ga", 0.2551, 0.7742, 0.4229], ["Ga", 0.4752, 0.969, 0.4414], ["Ga", 0.7608, 0.2752, 0.4288], ["Ga", 0.5173, 0.5432, 0.4252], ["Ga", 0.758, 0.7288, 0.4323], ["As", 0.1346, 0.3644, 0.3831], ["As", 0.3764, 0.1165, 0.3939], ["As", 0.1058, 0.8925, 0.391], ["As", 0.3719, 0.6368, 0.3828], ["As", 0.6215, 0.3864, 0.3873], ["As", 0.8645, 0.1288, 0.3868], ["As", 0.63, 0.8755, 0.3936], ["As", 0.8843, 0.6196, 0.3866], ["Ga", 0.9965, 0.2455, 0.343], ["Ga", 0.2469, 0.0015, 0.3465], ["Ga", 0.0039, 0.7558, 0.3447], ["Ga", 0.2523, 0.501, 0.3422], ["Ga", 0.4971, 0.2487, 0.3466], ["Ga", 0.7455, 0.9976, 0.3454], ["Ga", 0.5091, 0.7586, 0.3442], ["Ga", 0.7505, 0.5006, 0.3429], ["As", 0.125, 0.125, 0.3007], ["As", 0.375, 0.375, 0.3007], ["As", 0.125, 0.625, 0.3007], ["As", 0.375, 0.875, 0.3007], ["As", 0.625, 0.125, 0.3007], ["As", 0.875, 0.375, 0.3007], ["As", 0.625, 0.625, 0.3007], ["As", 0.875, 0.875, 0.3007], ["Ga", 0.0, 0.0, 0.2578], ["Ga", 0.25, 0.25, 0.2578], ["Ga", 0.0, 0.5, 0.2578], ["Ga", 0.25, 0.75, 0.2578], ["Ga", 0.5, 0.0, 0.2578], ["Ga", 0.75, 0.25, 0.2578], ["Ga", 0.5, 0.5, 0.2578], ["Ga", 0.75, 0.75, 0.2578], ["As", 0.125, 0.375, 0.2148], ["As", 0.375, 0.125, 0.2148], ["As", 0.125, 0.875, 0.2148], ["As", 0.375, 0.625, 0.2148], ["As", 0.625, 0.375, 0.2148], ["As", 0.875, 0.125, 0.2148], ["As", 0.625, 0.875, 0.2148], ["As", 0.875, 0.625, 0.2148], ["Ga", 0.0, 0.25, 0.1718], ["Ga", 0.25, 0.0, 0.1718], ["Ga", 0.0, 0.75, 0.1718], ["Ga", 0.25, 0.5, 0.1718], ["Ga", 0.5, 0.25, 0.1718], ["Ga", 0.75, 0.0, 0.1718], ["Ga", 0.5, 0.75, 0.1718], ["Ga", 0.75, 0.5, 0.1718], ["As", 0.125, 0.125, 0.1289], ["As", 0.375, 0.375, 0.1289], ["As", 0.125, 0.625, 0.1289], ["As", 0.375, 0.875, 0.1289], ["As", 0.625, 0.125, 0.1289], ["As", 0.875, 0.375, 0.1289], ["As", 0.625, 0.625, 0.1289], ["As", 0.875, 0.875, 0.1289], ["Ga", 0.0082, 0.9983, 0.0823], ["Ga", 0.2491, 0.252, 0.084], ["Ga", 0.9987, 0.5028, 0.0846], ["Ga", 0.2455, 0.7556, 0.0826], ["Ga", 0.4974, 0.0049, 0.0859], ["Ga", 0.7531, 0.2485, 0.0856], ["Ga", 0.494, 0.5088, 0.0891], ["Ga", 0.75, 0.7521, 0.0868], ["As", 0.1256, 0.3807, 0.0389], ["As", 0.3844, 0.1351, 0.0412], ["As", 0.1322, 0.8818, 0.0321], ["As", 0.3834, 0.6352, 0.0433], ["As", 0.6224, 0.3845, 0.0504], ["As", 0.8908, 0.136, 0.0384], ["As", 0.6364, 0.8907, 0.0445], ["As", 0.8754, 0.6338, 0.0434], ["Ga", 0.0372, 0.2365, 0.9905], ["Ga", 0.2669, 0.0294, 0.9905], ["Ga", 0.9726, 0.7687, 0.9943], ["Ga", 0.2746, 0.491, 0.0008], ["Ga", 0.4923, 0.2952, 0.0024], ["Ga", 0.7793, 0.9952, 0.9994], ["Ga", 0.5365, 0.7506, 0.0029], ["Ga", 0.7272, 0.5179, 0.0075], ["O", 0.2496, 0.9785, 0.6826], ["O", 0.4781, 0.4972, 0.726], ["Sm", 0.1121, 0.6739, 0.7972], ["O", 0.8447, 0.3965, 0.8812], ["Y", 0.0463, 0.075, 0.6795], ["Sm", 0.1722, 0.7808, 0.688], ["O", 0.2478, 0.3022, 0.4811], ["O", 0.3605, 0.6712, 0.8871], ["O", 0.8655, 0.1263, 0.6495], ["O", 0.0922, 0.1444, 0.4566], ["Sm", 0.2637, 0.5043, 0.4889], ["Y", 0.8238, 0.5575, 0.7571], ["Y", 0.5285, 0.2495, 0.6086], ["O", 0.9767, 0.1569, 0.7351], ["O", 0.1414, 0.1689, 0.8719], ["Y", 0.3573, 0.4848, 0.8545], ["O", 0.0261, 0.8548, 0.8155], ["Y", 0.6444, 0.0741, 0.7274], ["Y", 0.6347, 0.6934, 0.5152], ["Y", 0.7941, 0.3009, 0.6684], ["O", 0.6757, 0.211, 0.8811], ["Y", 0.8635, 0.2781, 0.7714], ["O", 0.5285, 0.4896, 0.8889], ["Sm", 0.1102, 0.6396, 0.5962], ["Sm", 0.7203, 0.0164, 0.6227], ["Y", 0.7071, 0.8626, 0.9224], ["O", 0.1664, 0.1491, 0.9728], ["Y", 0.1531, 0.233, 0.7591], ["O", 0.8852, 0.1346, 0.8153], ["O", 0.0659, 0.4815, 0.4753], ["O", 0.6753, 0.5164, 0.5377], ["O", 0.9511, 0.3604, 0.6275], ["Y", 0.6553, 0.3907, 0.8555], ["Y", 0.4817, 0.8673, 0.6782], ["O", 0.3403, 0.9828, 0.8321], ["O", 0.5395, 0.0202, 0.4888], ["O", 0.6776, 0.9046, 0.6879], ["O", 0.4809, 0.8039, 0.7573], ["Sm", 0.0295, 0.2984, 0.4976], ["O", 0.1969, 0.411, 0.8853], ["O", 0.5957, 0.1437, 0.6614], ["O", 0.8106, 0.9219, 0.871], ["O", 0.8851, 0.3064, 0.5404], ["Y", 0.1661, 0.6732, 0.9091], ["O", 0.7737, 0.6902, 0.9], ["O", 0.6903, 0.8693, 0.539], ["Y", 0.1995, 0.295, 0.6232], ["Y", 0.5361, 0.1192, 0.9244], ["Sm", 0.9567, 0.19, 0.5895], ["O", 0.0221, 0.6282, 0.8621], ["O", 0.0692, 0.8089, 0.5342], ["O", 0.8491, 0.8629, 0.975], ["O", 0.6133, 0.6139, 0.9847], ["Y", 0.8628, 0.7869, 0.6743], ["Sm", 0.8255, 0.4526, 0.5765], ["O", 0.8904, 0.4107, 0.7159], ["Y", 0.4643, 0.5884, 0.9385], ["O", 0.3632, 0.0224, 0.944], ["Y", 0.3719, 0.6435, 0.7521], ["O", 0.4579, 0.7592, 0.5296], ["O", 0.6846, 0.2423, 0.4768], ["O", 0.567, 0.9659, 0.8832], ["Sm", 0.262, 0.975, 0.6114], ["O", 0.8352, 0.8532, 0.6148], ["O", 0.3086, 0.9823, 0.5438], ["O", 0.7629, 0.6933, 0.8003], ["O", 0.3368, 0.1636, 0.6043], ["O", 0.2799, 0.5826, 0.8058], ["Y", 0.3581, 0.5154, 0.6705], ["O", 0.4522, 0.4855, 0.4726], ["O", 0.2176, 0.6052, 0.5407], ["O", 0.4602, 0.018, 0.721], ["O", 0.3931, 0.3311, 0.6542], ["O", 0.0377, 0.3418, 0.7972], ["O", 0.1957, 0.6843, 0.4654], ["O", 0.2708, 0.5863, 0.9564], ["O", 0.2227, 0.5524, 0.7142], ["O", 0.8941, 0.3523, 0.4469], ["Sm", 0.7186, 0.0595, 0.8383], ["O", 0.7045, 0.2548, 0.7276], ["O", 0.2253, 0.7872, 0.7549], ["Y", 0.2686, 0.7982, 0.5175], ["O", 0.5111, 0.7886, 0.9472], ["O", 0.371, 0.7126, 0.6826], ["O", 0.1062, 0.1007, 0.6182], ["O", 0.4603, 0.9251, 0.6178], ["O", 0.3538, 0.2174, 0.7567], ["O", 0.7928, 0.4453, 0.9634], ["O", 0.6914, 0.3628, 0.6167], ["Sm", 0.5053, 0.9359, 0.5522], ["Y", 0.3271, 0.945, 0.7656], ["Y", 0.0507, 0.5007, 0.691], ["O", 0.7201, 0.4133, 0.7915], ["Y", 0.8852, 0.8725, 0.5497], ["O", 0.3493, 0.8705, 0.4553], ["O", 0.0163, 0.6664, 0.6607], ["O", 0.4074, 0.2198, 0.8868], ["Y", 0.5781, 0.3799, 0.5069], ["O", 0.4769, 0.366, 0.8183], ["O", 0.0144, 0.6736, 0.9514], ["Sm", 0.0084, 0.6579, 0.5002], ["O", 0.5989, 0.2619, 0.9626], ["O", 0.8462, 0.0525, 0.5659], ["O", 0.9452, 0.6016, 0.5603], ["O", 0.1759, 0.235, 0.6899], ["Y", 0.8855, 0.5563, 0.9202], ["O", 0.375, 0.3788, 0.9742], ["O", 0.155, 0.0512, 0.7812], ["Y", 0.7847, 0.2671, 0.9374], ["Y", 0.0293, 0.3252, 0.8632], ["Y", 0.6706, 0.7989, 0.7566], ["Y", 0.7203, 0.0794, 0.5122], ["Y", 0.874, 0.7595, 0.8478], ["O", 0.8303, 0.7303, 0.4836], ["O", 0.0026, 0.6129, 0.75], ["O", 0.7515, 0.6766, 0.7138], ["Y", 0.1473, 0.9893, 0.8498], ["O", 0.5863, 0.1411, 0.793], ["O", 0.6262, 0.6417, 0.4498], ["O", 0.9958, 0.9009, 0.7059], ["O", 0.9828, 0.277, 0.9396], ["O", 0.1346, 0.2633, 0.5562], ["Y", 0.3652, 0.1626, 0.6901], ["O", 0.612, 0.1009, 0.5716], ["O", 0.4528, 0.3038, 0.5459], ["Y", 0.422, 0.1713, 0.8235], ["O", 0.8861, 0.0036, 0.4841], ["O", 0.1971, 0.8587, 0.8947], ["O", 0.7589, 0.9633, 0.7713], ["O", 0.7147, 0.0503, 0.9515], ["Sm", 0.25, 0.2484, 0.9206], ["Y", 0.5537, 0.3517, 0.7585], ["Sm", 0.9583, 0.9888, 0.7715], ["O", 0.1897, 0.489, 0.6332], ["Y", 0.3044, 0.1831, 0.5362], ["Sm", 0.3929, 0.871, 0.8961], ["O", 0.1917, 0.7981, 0.6202]]}, "structure_after_r2scan": {"lattice_angstrom": [[11.336, 0.0, 0.0], [0.0, 11.336, 0.0], [0.0, 0.0, 32.986]], "sites_fractional": [["Ga", 0.9935, 0.0436, 0.435], ["Ga", 0.2414, 0.2211, 0.4305], ["Ga", 0.9813, 0.4481, 0.4217], ["Ga", 0.2534, 0.772, 0.4227], ["Ga", 0.4793, 0.955, 0.4401], ["Ga", 0.7443, 0.2654, 0.426], ["Ga", 0.5174, 0.5417, 0.4239], ["Ga", 0.7513, 0.7318, 0.4343], ["As", 0.1371, 0.3603, 0.3833], ["As", 0.3841, 0.109, 0.3919], ["As", 0.1068, 0.8914, 0.3899], ["As", 0.3697, 0.635, 0.3826], ["As", 0.6151, 0.3852, 0.3851], ["As", 0.863, 0.1296, 0.3842], ["As", 0.6304, 0.8706, 0.3919], ["As", 0.8818, 0.6172, 0.3888], ["Ga", 0.9971, 0.2456, 0.342], ["Ga", 0.2484, 0.001, 0.3457], ["Ga", 0.0004, 0.7517, 0.3452], ["Ga", 0.2503, 0.4997, 0.3421], ["Ga", 0.4949, 0.2456, 0.3452], ["Ga", 0.7449, 0.9952, 0.3442], ["Ga", 0.5075, 0.7561, 0.3435], ["Ga", 0.7508, 0.5012, 0.3434], ["As", 0.125, 0.125, 0.3007], ["As", 0.375, 0.375, 0.3007], ["As", 0.125, 0.625, 0.3007], ["As", 0.375, 0.875, 0.3007], ["As", 0.625, 0.125, 0.3007], ["As", 0.875, 0.375, 0.3007], ["As", 0.625, 0.625, 0.3007], ["As", 0.875, 0.875, 0.3007], ["Ga", 0.0, 0.0, 0.2578], ["Ga", 0.25, 0.25, 0.2578], ["Ga", 0.0, 0.5, 0.2578], ["Ga", 0.25, 0.75, 0.2578], ["Ga", 0.5, 0.0, 0.2578], ["Ga", 0.75, 0.25, 0.2578], ["Ga", 0.5, 0.5, 0.2578], ["Ga", 0.75, 0.75, 0.2578], ["As", 0.125, 0.375, 0.2148], ["As", 0.375, 0.125, 0.2148], ["As", 0.125, 0.875, 0.2148], ["As", 0.375, 0.625, 0.2148], ["As", 0.625, 0.375, 0.2148], ["As", 0.875, 0.125, 0.2148], ["As", 0.625, 0.875, 0.2148], ["As", 0.875, 0.625, 0.2148], ["Ga", 0.0, 0.25, 0.1718], ["Ga", 0.25, 0.0, 0.1718], ["Ga", 0.0, 0.75, 0.1718], ["Ga", 0.25, 0.5, 0.1718], ["Ga", 0.5, 0.25, 0.1718], ["Ga", 0.75, 0.0, 0.1718], ["Ga", 0.5, 0.75, 0.1718], ["Ga", 0.75, 0.5, 0.1718], ["As", 0.125, 0.125, 0.1289], ["As", 0.375, 0.375, 0.1289], ["As", 0.125, 0.625, 0.1289], ["As", 0.375, 0.875, 0.1289], ["As", 0.625, 0.125, 0.1289], ["As", 0.875, 0.375, 0.1289], ["As", 0.625, 0.625, 0.1289], ["As", 0.875, 0.875, 0.1289], ["Ga", 0.0075, 0.9956, 0.0823], ["Ga", 0.2495, 0.2495, 0.0844], ["Ga", 0.0002, 0.5, 0.085], ["Ga", 0.2447, 0.7543, 0.0837], ["Ga", 0.4987, 0.0027, 0.0858], ["Ga", 0.755, 0.2445, 0.0864], ["Ga", 0.4953, 0.5063, 0.0896], ["Ga", 0.7508, 0.7499, 0.0869], ["As", 0.1226, 0.3741, 0.0398], ["As", 0.3819, 0.1299, 0.0416], ["As", 0.1266, 0.8711, 0.0333], ["As", 0.3796, 0.6299, 0.0453], ["As", 0.6201, 0.3754, 0.0526], ["As", 0.8838, 0.1286, 0.0388], ["As", 0.6316, 0.8815, 0.0442], ["As", 0.8717, 0.6247, 0.0442], ["Ga", 0.0281, 0.2294, 0.9926], ["Ga", 0.2579, 0.0171, 0.9943], ["Ga", 0.9679, 0.7531, 0.9943], ["Ga", 0.2728, 0.4851, 0.0037], ["Ga", 0.4926, 0.2875, 0.0038], ["Ga", 0.7758, 0.9818, 1.0], ["Ga", 0.5311, 0.7348, 0.0045], ["Ga", 0.7244, 0.5042, 0.0092], ["O", 0.2487, 0.9376, 0.6822], ["O", 0.4556, 0.4579, 0.7263], ["Sm", 0.0924, 0.6321, 0.798], ["O", 0.8314, 0.371, 0.8834], ["Y", 0.0209, 0.0394, 0.6804], ["Sm", 0.1513, 0.7372, 0.6901], ["O", 0.3014, 0.287, 0.478], ["O", 0.3512, 0.6435, 0.8882], ["O", 0.8386, 0.0843, 0.6504], ["O", 0.1162, 0.1407, 0.4549], ["Sm", 0.2517, 0.4922, 0.4834], ["Y", 0.8073, 0.5237, 0.7573], ["Y", 0.5024, 0.2151, 0.6092], ["O", 0.9573, 0.1226, 0.7356], ["O", 0.1274, 0.1513, 0.8692], ["Y", 0.3512, 0.4601, 0.8569], ["O", 0.013, 0.8183, 0.8193], ["Y", 0.6207, 0.0393, 0.7297], ["Y", 0.5756, 0.636, 0.515], ["Y", 0.7804, 0.2662, 0.6691], ["O", 0.6641, 0.1879, 0.8832], ["Y", 0.8457, 0.2439, 0.7718], ["O", 0.522, 0.4649, 0.8911], ["Sm", 0.081, 0.6043, 0.5943], ["Sm", 0.6842, 0.9681, 0.6244], ["Y", 0.6988, 0.839, 0.9255], ["O", 0.1531, 0.1336, 0.9781], ["Y", 0.1335, 0.1976, 0.7604], ["O", 0.8714, 0.1009, 0.8153], ["O", 0.0548, 0.451, 0.4737], ["O", 0.6302, 0.4605, 0.5351], ["O", 0.9293, 0.3164, 0.626], ["Y", 0.6436, 0.3639, 0.8566], ["Y", 0.451, 0.8415, 0.6792], ["O", 0.323, 0.9592, 0.8354], ["O", 0.5551, 0.9935, 0.4873], ["O", 0.6477, 0.8673, 0.6926], ["O", 0.4601, 0.763, 0.7659], ["Sm", 0.9884, 0.2593, 0.4951], ["O", 0.1874, 0.395, 0.8869], ["O", 0.5465, 0.1012, 0.6652], ["O", 0.7995, 0.8893, 0.8728], ["O", 0.8346, 0.2501, 0.5395], ["Y", 0.1557, 0.6421, 0.9095], ["O", 0.7625, 0.6637, 0.9043], ["O", 0.6517, 0.7849, 0.5473], ["Y", 0.1765, 0.2575, 0.6238], ["Y", 0.5258, 0.1008, 0.9265], ["Sm", 0.9319, 0.1375, 0.5879], ["O", 0.0027, 0.5837, 0.8652], ["O", 0.0437, 0.7753, 0.5394], ["O", 0.8471, 0.8504, 0.9759], ["O", 0.6114, 0.6002, 0.9861], ["Y", 0.8419, 0.7427, 0.678], ["Sm", 0.7848, 0.4129, 0.5747], ["O", 0.8739, 0.3756, 0.7163], ["Y", 0.4588, 0.5657, 0.9407], ["O", 0.3462, 0.0104, 0.9461], ["Y", 0.3552, 0.6053, 0.7532], ["O", 0.413, 0.7224, 0.5299], ["O", 0.6598, 0.2253, 0.4713], ["O", 0.5582, 0.9442, 0.887], ["Sm", 0.2451, 0.9388, 0.6103], ["O", 0.8037, 0.8047, 0.6201], ["O", 0.2884, 0.9573, 0.5411], ["O", 0.7564, 0.6631, 0.8006], ["O", 0.3125, 0.1327, 0.6021], ["O", 0.2654, 0.5445, 0.8071], ["Y", 0.3394, 0.4802, 0.6706], ["O", 0.4522, 0.4994, 0.474], ["O", 0.1877, 0.5789, 0.5369], ["O", 0.4383, 0.9828, 0.7283], ["O", 0.3658, 0.2953, 0.6547], ["O", 0.0185, 0.3177, 0.7966], ["O", 0.1779, 0.6801, 0.4623], ["O", 0.263, 0.5772, 0.9589], ["O", 0.2021, 0.5232, 0.714], ["O", 0.8708, 0.3504, 0.4452], ["Sm", 0.699, 0.0291, 0.84], ["O", 0.6883, 0.2183, 0.7275], ["O", 0.2091, 0.7498, 0.7579], ["Y", 0.2362, 0.7793, 0.5177], ["O", 0.5026, 0.7697, 0.9493], ["O", 0.3596, 0.6767, 0.6853], ["O", 0.0876, 0.0645, 0.6202], ["O", 0.454, 0.8926, 0.6171], ["O", 0.3321, 0.1933, 0.7587], ["O", 0.789, 0.4194, 0.9677], ["O", 0.6643, 0.3292, 0.622], ["Sm", 0.4922, 0.9044, 0.5475], ["Y", 0.3118, 0.9047, 0.7708], ["Y", 0.0322, 0.4627, 0.6902], ["O", 0.7064, 0.3804, 0.7918], ["Y", 0.8425, 0.8004, 0.5552], ["O", 0.3498, 0.8632, 0.4554], ["O", 0.9887, 0.6253, 0.6601], ["O", 0.3971, 0.1971, 0.8875], ["Y", 0.525, 0.3359, 0.4992], ["O", 0.4662, 0.3409, 0.8196], ["O", 0.0055, 0.6537, 0.9523], ["Sm", 0.9891, 0.6347, 0.4958], ["O", 0.5933, 0.2428, 0.964], ["O", 0.822, 0.9896, 0.5634], ["O", 0.9023, 0.5764, 0.5573], ["O", 0.1549, 0.1946, 0.6912], ["Y", 0.8769, 0.5294, 0.9236], ["O", 0.3831, 0.3838, 0.9776], ["O", 0.1386, 0.0158, 0.7825], ["Y", 0.7781, 0.2436, 0.9385], ["Y", 0.0186, 0.3167, 0.8634], ["Y", 0.6472, 0.7624, 0.7582], ["Y", 0.7221, 0.0826, 0.513], ["Y", 0.8595, 0.7252, 0.8509], ["O", 0.8296, 0.7488, 0.4827], ["O", 0.982, 0.5874, 0.7457], ["O", 0.7246, 0.6367, 0.7156], ["Y", 0.1273, 0.9636, 0.8512], ["O", 0.565, 0.1188, 0.7935], ["O", 0.6238, 0.6399, 0.4494], ["O", 0.9758, 0.8645, 0.7062], ["O", 0.9815, 0.266, 0.9403], ["O", 0.1085, 0.2284, 0.5534], ["Y", 0.3487, 0.1273, 0.6926], ["O", 0.5994, 0.0741, 0.5717], ["O", 0.4309, 0.2688, 0.5488], ["Y", 0.4005, 0.1484, 0.8241], ["O", 0.9003, 0.0745, 0.4799], ["O", 0.1772, 0.8302, 0.8949], ["O", 0.732, 0.9284, 0.7736], ["O", 0.7115, 0.0341, 0.9517], ["Sm", 0.2322, 0.222, 0.9217], ["Y", 0.5386, 0.3176, 0.7595], ["Sm", 0.9373, 0.948, 0.7729], ["O", 0.1676, 0.4517, 0.6343], ["Y", 0.28, 0.1564, 0.5343], ["Sm", 0.3781, 0.8479, 0.8979], ["O", 0.1747, 0.7563, 0.6215]]}, "definitions": "The barrier for holes is the channel's valence edge less the insulator's, and that for electrons is the insulator's conduction edge less the channel's. By our own rule, the glass's valence edge passes over one filled level for every 20 anions, which in oxides usually puts it 0.2 to 0.7 eV under the highest, and with nitrogen can put it further. Its conduction edge passes over up to as many empty levels that are spread over fewer than ten atoms.", "run_times": ["r²SCAN and HSE06 on the channel's crystal in our DFT code (8 atoms): 46 s on 16 vCPUs (Intel Xeon).", "melt, quench and vibrations of the glass with PET-MAD, 6 runs (100 atoms): 1,070 to 2,047 s each on 4 vCPUs (AMD EPYC, Intel Xeon).", "r²SCAN relaxation of the glass in our DFT code, 6 runs (100 atoms): 304 to 587 s each on 16 vCPUs (AMD EPYC, Intel Xeon).", "levels of the glass in our DFT code, once with HSE06 and twice with dielectric-dependent PBE0, 6 runs (100 atoms): 270 to 549 s each on 16 vCPUs (AMD EPYC, Intel Xeon).", "melt and quench of the insulator on the channel with PET-MAD, 10 runs (225 atoms): 669 to 1,077 s each on 16 vCPUs (AMD EPYC, Intel Xeon).", "r²SCAN relaxation of the stack in our DFT code, 10 runs (225 atoms): 293 to 759 s each on 16 vCPUs (AMD EPYC, Intel Xeon)."]}